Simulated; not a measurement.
{"material": "amorphous SiO₂/largely crystalline HfO₂ with an oxide layer of 75% Ga and 25% Tl", "family": "dipole layers between amorphous silica and largely crystalline hafnia", "design": {"dopant": "Tl", "codopant": "Ga", "share": 75}, "added_cations_1e14_per_cm2": {"Ga": 5.44, "Tl": 1.81}, "method": "Learned potentials made this structure. NEP89 quenched the two films, and PET-MAD relaxed them, and then, with every mass set to 25 u, melted the middle of the stack at 5000 K, held it at 3200 K for 4.5 ps, cooled it to 1400 K in 9 ps and then to 100 K, and relaxed it. r²SCAN at 500 eV (PAW, Γ point, dipole correction) then relaxed it for up to 12 steps, towards 0.12 eV/Å. Atoms tagged 0 stayed where the potentials put them, and those tagged 2 moved as one body. The undoped stacks' and crystalline oxides' values were calculated beforehand in the DFT code, with the same PAW files. A threshold shift is the vacuum step of a blank, which is the same stack with a layer of HfO₂, less this stack's.", "check_against_measurements": "This method missed its check: for six elements, differences between mean shifts were 0.32 V off, where 0.25 was allowed and predicting no change gives 0.44. That supports a large change's direction, and not its size. The other quantities are unchecked. No measured shift was compared for Ga. No measured shift was compared for Tl.", "limits": "There is no silicon channel, gate metal or fixed charge, and the layer was put at the interface by hand. The potentials have no explicit long-range electrostatics. PET-MAD's energies favour large dipoles more than r²SCAN's do, so it probably exaggerates differences between layers. The slab's free faces can set its gap. The melt's height is fixed by an assumed volume for each oxide, which the added thickness mostly repeats.", "note": "This is one small glass. Its step scatters from glass to glass by 0.6 to 1.2 V, depending on the layer, so only the mean of many is a prediction. A state's shares are as the DFT code divides it among the atoms, and another division would give other shares.", "zero_of_the_shifts": "The blank only adds HfO₂ to HfO₂, which should shift nothing, yet its vacuum step lies 0.26 ± 0.05 V from that of the stack with no layer, for an unknown cause. So the zero of these shifts is unsure by about that much, and those from the blank were mostly more negative than the measured ones.", "threshold_shift_of_all_cells_V": {"mean": -0.435, "standard_error": 0.077, "cells": 125, "mean_from_the_stack_with_no_layer": -0.174}, "r2SCAN": {"vacuum_step_hafnia_less_silica_eV": 1.422, "slab_gap_eV": 1.95, "highest_filled_state_shares": {"Si": 0.0, "O": 0.95, "Hf": 0.05, "Tl": 0.0, "Ga": 0.0}, "lowest_empty_state_shares": {"Si": 0.09, "O": 0.56, "Hf": 0.0, "Tl": 0.0, "Ga": 0.35}, "threshold_shift_V": -2.966, "largest_force_left_eV_per_angstrom": 0.112, "dopants": {"Ga": {"effective_coordination_number": 3.8, "oxygen_bond_angstrom": 1.853, "share_of_its_oxygens_on_Si": 0.28, "share_of_its_oxygens_on_Hf": 0.67}, "Tl": {"effective_coordination_number": 4.18, "oxygen_bond_angstrom": 2.768, "share_of_its_oxygens_on_Si": 0.0, "share_of_its_oxygens_on_Hf": 1.0}}, "Si_O_Si_bridges": 45, "oxygens_on_one_Si": 6, "O_O_bonds": 0}, "structure_from_the_learned_potentials": {"cell_angstrom": [10.5, 10.5, 29.0], "elements": "Si O Si Si Si O O O O Si O O Si O O O O O Si O O Si O O Si Si O Si O Si O O O O Si O O Si O Si O O O Si Si O Si Si Si O Si O O O Si O O O O O O O O Si O O O O O Si O O Hf O Hf O O O O O O Hf O O O Hf Hf O Hf O O Hf Hf Hf O O Hf O Hf O O Hf Hf Hf O Hf O O O Hf O O Hf Hf Hf O O O O O O Hf O O Hf O O O O O O O O O O Hf O O Hf Hf O O O O O O O O Tl O Ga Ga O O Tl O O Ga Ga Ga Ga O", "tags": "000010011100010000011100110110011101101110000110110000111001101111001000221212122212212122222111211121122122221122122121122111222221111112111111111111111111111111", "positions_angstrom": [[8.664, 9.329, 6.461], [10.185, 8.838, 6.4], [7.684, 6.596, 6.314], [7.259, 2.282, 8.74], [8.928, 7.145, 11.082], [2.057, 10.131, 6.382], [5.978, 1.662, 7.946], [2.77, 5.255, 11.314], [4.314, 6.855, 12.642], [2.748, 2.341, 9.312], [9.453, 3.037, 5.467], [3.985, 9.291, 7.857], [4.941, 5.082, 6.487], [9.93, 10.19, 9.704], [10.035, 4.465, 7.716], [1.264, 8.725, 8.445], [8.048, 9.364, 7.981], [1.68, 3.224, 8.513], [7.469, 8.053, 8.78], [5.069, 1.273, 12.016], [3.76, 7.306, 9.965], [1.769, 9.737, 12.515], [6.226, 5.941, 5.971], [8.746, 0.332, 5.85], [5.178, 4.332, 9.376], [3.998, 6.292, 11.218], [8.416, 2.32, 7.624], [9.065, 0.68, 10.676], [4.108, 3.188, 9.561], [5.539, 1.998, 6.4], [4.389, 0.881, 6.13], [8.433, 5.623, 11.172], [10.255, 7.536, 10.228], [7.791, 1.376, 9.94], [3.386, 0.126, 7.171], [2.202, 1.868, 10.739], [0.516, 4.868, 10.196], [2.026, 5.938, 6.334], [8.546, 10.374, 11.933], [4.727, 10.242, 11.778], [6.732, 3.7, 9.481], [6.88, 1.986, 5.477], [7.811, 8.13, 5.712], [4.512, 8.522, 9.158], [0.859, 4.606, 8.63], [10.048, 1.907, 11.1], [0.998, 2.004, 11.807], [1.22, 8.806, 6.824], [1.218, 4.955, 11.67], [5.319, 5.276, 10.734], [9.922, 4.499, 6.087], [8.8, 5.603, 5.692], [1.813, 5.718, 7.935], [5.887, 7.891, 8.639], [0.038, 7.348, 13.552], [1.079, 3.511, 12.429], [5.792, 9.256, 12.501], [4.932, 5.23, 8.09], [3.539, 5.602, 5.868], [1.535, 9.33, 10.969], [1.197, 0.739, 12.814], [0.9, 5.006, 5.571], [4.632, 9.751, 10.24], [0.475, 8.955, 9.82], [7.772, 8.032, 10.362], [9.148, 7.742, 12.616], [4.967, 3.49, 6.176], [1.839, 7.519, 6.081], [1.088, 8.6, 13.439], [8.409, 1.913, 6.053], [7.998, 6.759, 7.928], [3.024, 1.074, 8.414], [6.38, 5.346, 22.007], [7.492, 3.596, 21.717], [5.268, 0.066, 19.261], [10.213, 0.093, 21.519], [7.402, 9.367, 16.86], [7.822, 1.846, 23.531], [8.474, 0.579, 19.015], [5.014, 1.843, 23.483], [10.212, 3.588, 21.515], [3.716, 0.093, 23.106], [7.809, 6.748, 16.623], [2.244, 0.092, 21.714], [7.494, 0.098, 21.717], [2.804, 9.098, 17.118], [1.128, 1.843, 21.996], [6.409, 5.366, 19.911], [1.13, 8.843, 21.999], [2.572, 8.844, 23.529], [2.571, 1.846, 23.522], [8.968, 3.593, 23.104], [1.13, 5.342, 21.997], [7.555, 2.099, 18.2], [9.665, 5.774, 18.383], [8.588, 3.648, 18.933], [6.381, 8.847, 22.005], [6.532, 7.944, 14.458], [0.697, 7.21, 18.745], [4.971, 2.62, 14.849], [4.964, 0.096, 21.523], [4.601, 7.206, 19.428], [0.039, 3.923, 19.25], [8.967, 0.095, 23.106], [7.824, 5.344, 23.533], [2.18, 1.672, 18.068], [10.266, 1.844, 23.475], [5.014, 5.344, 23.482], [2.242, 7.093, 21.715], [6.378, 1.846, 22.006], [6.409, 3.904, 17.732], [4.755, 9.098, 17.791], [3.716, 7.092, 23.107], [3.714, 3.593, 23.106], [10.273, 10.348, 19.253], [10.211, 7.092, 21.515], [5.014, 8.843, 23.479], [2.851, 7.956, 18.908], [2.571, 5.343, 23.528], [0.766, 1.792, 19.706], [6.103, 1.948, 19.827], [8.97, 7.093, 23.107], [7.824, 8.849, 23.533], [8.483, 1.909, 16.406], [5.006, 3.845, 19.301], [3.794, 5.339, 19.361], [4.963, 7.093, 21.522], [10.266, 5.341, 23.472], [4.963, 3.593, 21.524], [2.243, 3.595, 21.71], [10.266, 8.838, 23.475], [4.088, 8.318, 15.465], [0.752, 8.794, 19.991], [5.967, 8.783, 19.949], [3.135, 0.668, 16.447], [6.036, 8.031, 16.497], [1.136, 5.442, 19.879], [7.492, 7.097, 21.722], [7.709, 9.34, 13.406], [7.59, 5.486, 18.247], [5.94, 1.025, 17.419], [9.748, 8.551, 18.016], [3.867, 2.934, 17.795], [1.07, 3.378, 17.645], [3.442, 0.649, 19.247], [7.03, 3.349, 12.775], [0.616, 6.08, 12.665], [5.678, 6.592, 17.831], [2.75, 5.11, 16.518], [1.508, 7.561, 16.919], [5.947, 1.998, 13.49], [9.141, 8.065, 16.335], [10.066, 6.974, 15.001], [3.395, 9.731, 12.684], [9.041, 4.042, 15.113], [1.168, 10.416, 17.754], [9.01, 9.477, 14.951], [4.614, 1.811, 16.397], [7.915, 0.302, 15.862], [7.116, 4.457, 11.446], [4.776, 8.182, 13.774], [6.965, 0.557, 14.237]]}, "structure_after_r2SCAN": {"cell_angstrom": [10.5, 10.5, 29.0], "elements": "Si O Si Si Si O O O O Si O O Si O O O O O Si O O Si O O Si Si O Si O Si O O O O Si O O Si O Si O O O Si Si O Si Si Si O Si O O O Si O O O O O O O O Si O O O O O Si O O Hf O Hf O O O O O O Hf O O O Hf Hf O Hf O O Hf Hf Hf O O Hf O Hf O O Hf Hf Hf O Hf O O O Hf O O Hf Hf Hf O O O O O O Hf O O Hf O O O O O O O O O O Hf O O Hf Hf O O O O O O O O Tl O Ga Ga O O Tl O O Ga Ga Ga Ga O", "tags": "000010011100010000011100110110011101101110000110110000111001101111001000221212122212212122222111211121122122221122122121122111222221111112111111111111111111111111", "positions_angstrom": [[8.664, 9.329, 6.461], [10.185, 8.838, 6.4], [7.684, 6.596, 6.314], [7.259, 2.282, 8.74], [8.982, 7.206, 11.078], [2.057, 10.131, 6.382], [5.978, 1.662, 7.946], [2.828, 5.245, 11.285], [4.399, 6.878, 12.61], [2.769, 2.355, 9.31], [9.453, 3.037, 5.467], [3.985, 9.291, 7.857], [4.941, 5.082, 6.487], [9.96, 10.27, 9.591], [10.035, 4.465, 7.716], [1.264, 8.725, 8.445], [8.048, 9.364, 7.981], [1.68, 3.224, 8.513], [7.469, 8.053, 8.78], [5.218, 1.287, 11.962], [3.76, 7.303, 9.949], [1.84, 9.832, 12.462], [6.226, 5.941, 5.971], [8.746, 0.332, 5.85], [5.215, 4.334, 9.375], [4.042, 6.297, 11.207], [8.416, 2.32, 7.624], [9.115, 0.719, 10.628], [4.144, 3.186, 9.521], [5.539, 1.998, 6.4], [4.389, 0.881, 6.13], [8.501, 5.678, 11.085], [10.29, 7.62, 10.217], [7.805, 1.381, 9.926], [3.386, 0.126, 7.171], [2.244, 1.922, 10.748], [0.545, 4.897, 10.187], [2.026, 5.938, 6.334], [8.666, 10.345, 11.854], [4.82, 10.262, 11.775], [6.763, 3.724, 9.405], [6.88, 1.986, 5.477], [7.811, 8.13, 5.712], [4.512, 8.522, 9.158], [0.859, 4.606, 8.63], [10.094, 1.953, 11.038], [1.019, 2.052, 11.798], [1.22, 8.806, 6.824], [1.271, 4.983, 11.656], [5.362, 5.291, 10.714], [9.922, 4.499, 6.087], [8.8, 5.603, 5.692], [1.813, 5.718, 7.935], [5.887, 7.891, 8.639], [0.167, 7.407, 13.52], [1.103, 3.553, 12.421], [5.884, 9.28, 12.512], [4.932, 5.23, 8.09], [3.539, 5.602, 5.868], [1.566, 9.482, 10.901], [1.214, 0.804, 12.812], [0.9, 5.006, 5.571], [4.702, 9.736, 10.235], [0.489, 9.038, 9.807], [7.796, 8.053, 10.352], [9.242, 7.748, 12.61], [4.967, 3.49, 6.176], [1.839, 7.519, 6.081], [1.201, 8.646, 13.326], [8.409, 1.913, 6.053], [7.998, 6.759, 7.928], [3.024, 1.074, 8.414], [6.919, 5.386, 21.905], [8.031, 3.636, 21.614], [5.773, 0.064, 19.162], [10.752, 0.133, 21.417], [7.804, 9.347, 16.766], [8.361, 1.886, 23.428], [8.939, 0.625, 18.925], [5.552, 1.883, 23.38], [10.751, 3.628, 21.412], [4.255, 0.133, 23.003], [8.201, 6.82, 16.599], [2.783, 0.132, 21.611], [8.032, 0.138, 21.615], [3.233, 9.168, 17.112], [1.667, 1.883, 21.894], [6.921, 5.418, 19.805], [1.669, 8.883, 21.896], [3.11, 8.884, 23.426], [3.11, 1.886, 23.419], [9.507, 3.633, 23.001], [1.669, 5.382, 21.894], [8.057, 2.155, 18.103], [10.14, 5.802, 18.284], [9.102, 3.681, 18.801], [6.92, 8.887, 21.903], [6.816, 7.875, 14.357], [1.145, 7.258, 18.683], [5.238, 2.761, 14.787], [5.503, 0.136, 21.42], [5.072, 7.201, 19.366], [0.534, 3.949, 19.199], [9.506, 0.135, 23.003], [8.363, 5.384, 23.43], [2.645, 1.691, 17.989], [10.804, 1.884, 23.373], [5.553, 5.384, 23.379], [2.781, 7.133, 21.612], [6.916, 1.886, 21.904], [6.884, 3.924, 17.654], [5.238, 9.133, 17.682], [4.255, 7.132, 23.004], [4.253, 3.633, 23.003], [10.731, 10.378, 19.185], [10.75, 7.132, 21.413], [5.553, 8.883, 23.376], [3.336, 7.926, 18.812], [3.11, 5.383, 23.425], [1.296, 1.853, 19.63], [6.583, 1.962, 19.691], [9.509, 7.133, 23.004], [8.363, 8.889, 23.43], [8.956, 1.915, 16.304], [5.528, 3.869, 19.252], [4.286, 5.336, 19.332], [5.502, 7.133, 21.42], [10.805, 5.381, 23.369], [5.502, 3.633, 21.421], [2.782, 3.635, 21.608], [10.805, 8.878, 23.372], [4.42, 8.313, 15.44], [1.294, 8.86, 19.878], [6.476, 8.796, 19.826], [3.586, 0.725, 16.344], [6.407, 8.002, 16.432], [1.641, 5.471, 19.755], [8.031, 7.137, 21.62], [7.884, 9.401, 13.419], [8.067, 5.509, 18.142], [6.468, 1.059, 17.208], [10.159, 8.62, 17.999], [4.348, 2.934, 17.788], [1.502, 3.387, 17.515], [3.904, 0.509, 19.06], [7.22, 3.263, 12.585], [0.708, 6.136, 12.614], [6.032, 6.545, 17.707], [3.467, 5.246, 16.631], [1.907, 7.678, 16.861], [6.116, 2.028, 13.422], [9.464, 8.208, 16.333], [10.33, 7.08, 15.004], [3.447, 9.854, 12.61], [10.383, 3.935, 15.596], [1.579, 10.494, 17.644], [9.261, 9.587, 14.819], [5.05, 1.873, 16.329], [8.103, 0.402, 15.838], [7.215, 4.531, 11.451], [5.045, 8.114, 13.763], [7.109, 0.6, 14.218]]}, "run_times": ["melt and quench of 2 cells with the learned potential PET-MAD, 64 runs (162 atoms): 3,101 to 7,456 s each on 4 vCPUs (AMD EPYC, Intel Xeon).", "r²SCAN relaxation, 126 runs (162 atoms): 112 to 1,014 s each on 16 vCPUs (AMD EPYC, Intel Xeon).", "HSE06 single point, 4 runs (162 atoms): 435 to 557 s each on 16 vCPUs (AMD EPYC)."]}